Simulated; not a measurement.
{"formula": "MnNi4", "space_group": "Immm", "property": "magnetic moments under pressure", "method": {"name": "r²SCAN, from cells of slightly less and more volume with the shape and atoms relaxed, at 0 K", "program": "dft", "known_error": "In our tests of r²SCAN on three strongly magnetic metals, the net moment's fall with pressure was within 12% of the measured one in two of them, but three times too small in YFe₂, and in 29 crystals whose d ln m/d ln V was 1 or more, another meta-GGA found no magnetic order in half, and typically differed by a factor of two in the rest."}, "notes": ["The remaining notes are on the crystal's structure and ground state.", "Another structure of this formula, one from Alexandria in space group I4/m, lies 20 meV per atom below the crystal.", "r²SCAN can give a metal moments that are too large, or that the real one lacks, and can choose the wrong order."], "values": {"log_moment_slope_with_log_volume": 0.55, "hydrostatic_bulk_modulus_GPa": 187}, "structure": {"cell": {"a": 2.574, "b": 3.417, "c": 12.697}, "sites": [["Mn", "2a", 0, 0, 0], ["Ni", "4i", 0, 0, 0.2025], ["Ni", "4i", 0, 0, 0.3948]], "relaxed_in": "r²SCAN", "starting_structure": "a calculated one from the Alexandria database"}, "ground_state": {"method": "r²SCAN", "program": "dft", "energy_above_hull_meV_per_atom": 74, "magnetic_order": "ferromagnetic"}, "notes_on_the_results": {"notes": ["With 2% less and more volume (steps of 0.02 in ln V), and the shape and atoms relaxed, in the same magnetic order, the pressure changes by +3.92 and −3.54 GPa, which is a bulk modulus of 187 GPa. Each 1% of volume changes a by 0.38%, b by 0.25% and c by 0.37%.", "The integral of the spin density's size, which is 1.48 μB per atom, changes by −1.10% when squeezed and by +1.12% when stretched, so d ln m/d ln V is 0.55. The net moment changes by −0.060 and +0.061 μB per formula unit."]}, "run_times": {"this_property": ["r²SCAN relaxation in a fixed cell, 8 runs (5 atoms, 1,620 k-points, spin-polarised): from 9 s (1 step) to 27 s (2 steps) on 16 vCPUs (AMD EPYC), summing to 2.2 min."]}}